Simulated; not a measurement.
{"formula": "PbO", "space_group": "P4/nmm", "property": "lattice thermal conductivity", "of": {"temperature_K": 300}, "method": {"name": "the phonons' Boltzmann equation with three-phonon, four-phonon and isotope scattering, and wave-like tunnelling between branches, on forces from r²SCAN+rVV10", "program": "The DFT code, phono3py 4.13 and FourPhonon 1.3, with our own scripts for the force constants", "known_error": "In our test of r²SCAN+rVV10 near 300 K on 14 crystals of layers or chains, and none of molecules, it was typically a factor of 1.4 from the measured value, and mostly too high."}, "notes": ["The conductivity is a mean over directions, for the perfect lattice as it is at 0 K, whether or not that survives to this temperature.", "The force constants were fitted to the forces in 96 randomly displaced supercells, with Born charges found by perturbation theory with r²SCAN.", "Across weak bonds the value is the least sure: in three layered crystals, other random supercells moved it by 11 to 24%, and the ratio of the best direction to the worst by up to 37%.", "The strongest bonds set the cubic forces' share, which says little of a loosely held atom.", "The carriers' medians are weighted by the heat that each mode carries, and that of the free path needn't be the product of the other two. These medians follow whichever modes still carry the heat, so more scattering can raise them.", "The carriers' speed along a direction is only its part that way, and the figures that name no direction are of the mean.", "Branches are counted from the lowest at each wavevector.", "The phonons' mesh has 3,757 wavevectors, and a listed mode's share of the heat is that of all its equivalent wavevectors together. The modes nearest Γ also stand for the longer waves that the mesh misses, so their shares, and those of the lowest frequencies, depend on the mesh.", "Tunnelling between branches is in the conductivity, and is left out of the shares of the heat and of the medians. Tunnelling isn't calculated again for any figure in grains, with one isotope or without four-phonon scattering.", "The grains' walls are taken to scatter every phonon.", "Wavevectors q are in the reciprocal axes of the conventional cell.", "The vibrations are calculated without spin–orbit coupling, which can shift them with such heavy atoms.", "The remaining notes are on the crystal's structure and ground state.", "The gap in r²SCAN+rVV10 is typically 20 to 30% too narrow, by our tests."], "values": {"conductivity_W_per_m_K": 7.4, "conductivity_by_axis_W_per_m_K": {"a": 10, "b": 10, "c": 1.9}, "isotopically_pure_conductivity_W_per_m_K": 7.4, "conductivity_in_100_nm_grains_W_per_m_K": 5.5, "lattice_thermal_diffusivity_mm2_per_s": 4.0, "isochoric_heat_capacity_MJ_per_m3_K": 1.84, "heat_carriers": {"median_free_path_nm": 25, "median_speed_km_per_s": 1.9, "median_lifetime_ps": 16, "percent_of_heat_capacity_that_carries_half_the_heat": 6.1}, "heat_carriers_along_the_best_direction": {"median_speed_km_per_s": 1.6, "median_lifetime_ps": 15, "percent_of_heat_capacity_that_carries_half_the_heat": 4.3}, "heat_carriers_along_the_worst_direction": {"median_speed_km_per_s": 0.91, "median_lifetime_ps": 34, "percent_of_heat_capacity_that_carries_half_the_heat": 0.74}, "frequency_below_which_heat_is_carried_cm-1": {"50%": 42, "90%": 285}, "percent_of_heat_by_frequency_cm-1": {"0 to 50": 61, "50 to 100": 19, "100 to 150": 4, "150 to 200": 0, "200 to 250": 2, "250 to 300": 6, "300 to 350": 5, "over 350": 4}, "percent_of_heat_by_branch": {"1": 28, "2": 25, "3": 23, "4": 3, "5": 4, "6": 0, "7 to 12": 16}, "modes_that_carry_the_most_heat": [{"branch": 2, "at": "q = (1/17, 0, 0)", "equivalent_wavevectors": 4, "frequency_cm-1": 13, "speed_km_per_s": 2.5, "lifetime_ps": 150, "percent_of_heat": 1.4}, {"branch": 1, "at": "q = (2/17, 1/17, 0)", "equivalent_wavevectors": 8, "frequency_cm-1": 13, "speed_km_per_s": 3.6, "lifetime_ps": 45, "percent_of_heat": 1.1}, {"branch": 2, "at": "q = (1/17, 0, 1/13)", "equivalent_wavevectors": 8, "frequency_cm-1": 15, "speed_km_per_s": 2.2, "lifetime_ps": 89, "percent_of_heat": 1.1}, {"branch": 3, "at": "q = (1/17, 1/17, 1/13)", "equivalent_wavevectors": 8, "frequency_cm-1": 28, "speed_km_per_s": 3.5, "lifetime_ps": 40, "percent_of_heat": 1.1}, {"branch": 2, "at": "q = (3/17, 1/17, 1/13)", "equivalent_wavevectors": 16, "frequency_cm-1": 28, "speed_km_per_s": 2.7, "lifetime_ps": 37, "percent_of_heat": 1.0}, {"branch": 3, "at": "q = (2/17, 1/17, 1/13)", "equivalent_wavevectors": 16, "frequency_cm-1": 40, "speed_km_per_s": 3.3, "lifetime_ps": 23, "percent_of_heat": 1.0}, {"branch": 1, "at": "q = (3/17, 2/17, 1/13)", "equivalent_wavevectors": 16, "frequency_cm-1": 17, "speed_km_per_s": 2.6, "lifetime_ps": 34, "percent_of_heat": 0.8}, {"branch": 3, "at": "q = (1/17, 0, 1/13)", "equivalent_wavevectors": 8, "frequency_cm-1": 18, "speed_km_per_s": 2.5, "lifetime_ps": 50, "percent_of_heat": 0.8}], "heat_capacity_weighted_anharmonic_linewidth_percent_of_frequency": 3.2, "cubic_forces_at_classical_thermal_displacements_percent_of_harmonic": 18, "four_phonon_percent_of_heat_carrying_phonons_scattering": 11, "tunnelling_percent_of_conductivity": 2}, "measured": ["Measured on PbO (phase not stated): thermal conductivity 2.77 W/(m K) (ceramic, 310.9 K, bulk density 7.98 g/cm3).", "Measured on PbO (phase not stated): thermal conductivity 2.77 W/(m K) (ceramic, 311 K, not fully dense, bulk density 7.98 g/cm3, high vacuum apparatus).", "Measured on PbO (phase not stated): thermal conductivity 2.9 W/(m K) (polycrystal, 311 K).", "Measured on PbO (phase not stated): thermal conductivity 2.8 W/(m K) (298 K).", "Measured on PbO (phase not stated): thermal conductivity 2.77 W/(m K) (ceramic, 311 K, bulk density 7.98 g/cm3, not fully dense)."], "structure": {"origin_choice": 2, "cell": {"a": 3.978, "c": 5.012}, "sites": [["Pb", "2c", 0.25, 0.25, 0.2363], ["O", "2a", 0.75, 0.25, 0]], "relaxed_in": "r²SCAN+rVV10", "starting_structure": "a measured one from the Crystallography Open Database"}, "ground_state": {"method": "r²SCAN+rVV10", "program": "dft", "energy_above_hull_meV_per_atom": 0, "magnetic_order": "none"}, "notes_on_the_results": {"notes": ["The conductivity would be 13% higher without four-phonon scattering, and 4% lower in the relaxation-time approximation.", "Our own correction for the longest sound waves, which phono3py's mesh samples poorly, gives 3% of the conductivity.", "A separate calculation of its harmonic spectrum, by frozen waves, found no imaginary mode at its own wavevectors."]}, "run_times": {"this_property": ["Drawing of randomly displaced supercells: 1 s on 4 vCPUs (AMD EPYC).", "r²SCAN+rVV10 single point, 40 runs: from 9 s (24 atoms, 18 k-points) to 56 s (32 atoms, 12 k-points) on 16 vCPUs, summing to 15 min.", "r²SCAN+rVV10 single point, 60 runs: from 26 s (16 atoms, 18 k-points) to 1.7 min (32 atoms, 2×2×2 k-mesh) on 4 vCPUs, summing to 57 min.", "r²SCAN DFPT permittivity and Born charges with their ground state (4 atoms, 192 k-points, 384-point k-mesh for the field's response in a reduced basis): 35 s on 4 vCPUs (AMD EPYC).", "phono3py and FourPhonon, phonon Boltzmann transport with three-phonon scattering and randomly sampled four-phonon processes, after a fit of force constants to given forces (4 atoms, 3,757 three-phonon q-points): 3.3 min on 16 vCPUs (AMD EPYC).", "Together these used 8.8 vCPU-hours."]}}